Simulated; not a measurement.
{"title": "A matched pair for the selective deposition of Ru: Ru(acac)₂(CO)₂, with no inhibitor, on Pt(111) and on SiO₂", "precursor": "Ru(acac)₂(CO)₂ [bis(acetylacetonato)dicarbonylruthenium]", "co-reactant": "H₂ [hydrogen]", "series": ["Selective deposition: Ru(acac)₂(CO)₂ [bis(acetylacetonato)dicarbonylruthenium], with no inhibitor, on two surfaces. The first is each member in turn, and the second is amorphous SiO₂ with 4.1 OH per nm²", "Selective deposition: each precursor, with no inhibitor, on two surfaces. The first is bare Pt(111), and the second is amorphous SiO₂ with 4.1 OH per nm²"], "method": "Plane-wave PAW DFT, on periodic slabs. Learned potentials quenched any glass and proposed the poses and paths, and r²SCAN+rVV10 refined the lowest, so it gives the structures, bond lengths and charges. The other functionals' energies are single points on those structures, with hybrids only where the slab has a gap. A lower pose or path may exist, and only a few sorts of first reaction were searched.", "known_errors": "Such calculations failed our test of whether they predict a measured selectivity. A kinetic rule, which we fixed beforehand, turned their energies into a call of growth on one surface, on the other, or with no selectivity. It was right for 22 of 50 published cases (44%), where always saying “no selectivity” is right for 25. Of the 25 selective cases it got 6 and had 3 backwards, and it called 9 of the other 25 selective. Where all the functionals agreed it was right for 19 of 38. On 24 further cases it got 11, as does that same guess. This tests the slabs, the energies and that rule together, and says nothing of any one energy's accuracy. The simpler comparisons of rates that are given here weren't tested themselves, and neither they nor the methods' agreement should be read as a forecast of whether or where a film grows. Each surface is one small, ideal patch, which is taken to stay as it is. A rate is that of the most reactive site that was found, however scarce, so a face with few such sites can seem as reactive as one with many. Steps, grain boundaries, dirt, later reactions, the precursor's decomposition in the gas and the growth of nuclei are left out, so a ratio of first steps' rates isn't a film's selectivity. This method's transition states missed our check against measurements: r²SCAN+rVV10 put 18 of 19, mostly of small molecules on silicon and metals, lower against the gas than experiments do, and was off by 0.38 eV on average (76% of their mean size, or 3.7 decades in a rate at 250 °C), and rev-vdW-DF2 by 0.30 eV (59%). A second check judged r²SCAN+rVV10's mean errors by pass marks that we fixed beforehand. Its measurements are mostly of small molecules, and its desorptions mostly of weakly bound ones, near 200 K. The 55 free-energy barriers to desorption from metals were 22% off, mostly too high, which passes, but is no better than guessing one value for all (rev-vdW-DF2 was 30% off, mostly too low, and misses). Without Au and Ag r²SCAN+rVV10's error is 32%, which would miss. The 31 on bare oxides and graphite were 18% off, which passes (rev-vdW-DF2 was 29% off, and misses). The 20 prefactors of desorption were 1.5 decades off, mostly too high, which only just passes, but is no better than guessing one value for all. The 16 free-energy barriers to a first reaction on metals were 26% off, mostly too low, which misses (rev-vdW-DF2 was 26% off, mostly too low, and misses). The 14 free-energy barriers to a layer's decomposition on metals were 51% off, mostly too high, which misses, and is no better than guessing one value for all (rev-vdW-DF2 was 50% off, and misses). The worst was four times too high, in a perfect layer that left its fragments no free site, and 3 more layers gave no value. The 10 chances that a precursor reacts at a collision were 4.2 decades off, too high in 8, which misses, and is no better than guessing one value for all (rev-vdW-DF2 was 4.0 decades off, too high in 8, and misses). About half of those references are our estimates from the dose that saturates a face, whereas the calculation is for its best site. The 12 chances that H₂ or CH₄ reacts at a collision with a metal were 1.6 decades off, too high in 12, which passes (rev-vdW-DF2 was 1.0 decades off, too high in 10, and passes). The 43 full layers' densities were 27% off, which misses. On metals the outcome was right for 42 of 43 molecules that react on heating, and 18 of 27 that leave whole, which misses. Another 5 of its slowest cases hadn't ended. No rate was checked for a precursor of Mo, Ru or Hf, on a native oxide, or for any precursor on a layer. The SiO₂ slab isn't in its lowest form. The values here count from the slab as it was prepared, unless they say otherwise.", "definitions": "Energies are electronic ones, in eV, with no zero-point term. A binding energy, a top and a reaction energy count from the surface and the molecule apart, and are negative where they lie lower. A reaction's top is its highest saddle, or what stands in for one, and its products may lie higher still. Its barrier is that top above the whole molecule's bound state, as it's given. No barrier was searched between that state and the gas or a path's start, so the desorption barrier is taken as the binding's size. A reaction's values are those of the site where its path was followed, and its product may lie lower at another. A table of the fastest reaction's rates takes each method's own fastest at each temperature. A star marks what is bound to the surface, and ·H a molecule or ligand that has taken up a hydrogen.", "rates": {"about": "Rates are by transition-state theory, from each named method's energies on r²SCAN+rVV10's structures, with a value for each temperature. The spread is the range of the methods' logarithms. rev-vdW-DF2 and optB88-vdW are close kin, so their agreement shows little. Gases are ideal, with their translation, rigid rotation, symmetry number and spin. Calculated vibrations are r²SCAN+rVV10's harmonic ones, of the whole molecule and of the surface's light atoms that it engages. A small imaginary one counts as real, and any under 50 cm⁻¹ is raised to that. Estimated vibrations come from a rule of ours, which turns a gas's rigid motions into soft vibrations and is fitted to calculated ones, so their prefactors are only typical ones. On 919 calculated states, most of them outside that fit, it misses the free energy's thermal part by 12% on average (about 13-fold in a rate at 280 °C), and by far more with bulky ligands, so it's shifted to match a like calculated state where there is one. Every site is taken to cover 0.2 nm², to match the calculated one, to ignore its neighbours and to trap each molecule that strikes it while it's empty. Desorption follows from that by detailed balance. “At once” marks a constant over kT/h, about 10¹³ s⁻¹, where this theory fails and no spread is given. A reaction's rate is how fast an unreacted site is converted for good, if that were its only reaction. A product can fall back until its by-product leaves, or until a further step uses it up, which is assumed to take a second. Only the time that a site spends unreacted is counted, so a rate can exceed that step's. A reaction with no barrier, whose product lies below the bound molecule, is taken straight from the gas, with no wait as that molecule, so its rate is an upper limit. An H atom that splits off an arriving molecule on a metal is assumed not to return. The rate includes the wait for a molecule, so it can't exceed the collisions, and methods that all reach that limit may still differ on the barrier. Tunnelling, other conformers and a weakly bound molecule's free gliding are left out, so the spread isn't the whole error. These are single steps on an ideal face, and not rates of growth.", "celsius": [150, 250, 350], "pressures_Pa": {"precursor": 10, "co-reactant": 100}}, "surfaces": {"Pt(111)": {"is": "bare Pt(111)", "work_function_eV": {"r²SCAN+rVV10": 5.81}}, "SiO₂": {"is": "amorphous SiO₂ with 4.1 OH per nm²", "note": "This is one patch of 1.5 nm² of one glass, whose sites differ from each other and from other patches'. It has strained small rings, and hollows about 5 Å deep.", "slab's_band_edges_from_the_vacuum_eV": {"r²SCAN+rVV10": {"highest_filled": -8.15, "lowest_empty": -1.93}, "HSE06-D3(BJ)": {"highest_filled": -9.09, "lowest_empty": -1.75}}}}, "precursor_on_the_clean_surfaces": {"Pt(111)": {"cell": "1.67 nm², 100 atoms before the gas, 3×3 k-points and 570 eV", "doubts": ["Some of these results are doubtful; see the notes after them."], "whole_molecule": {"held_by": "3 bonds between its C and the face's Pt, 3 bonds between its Ru and the face's Pt and 1 bond between its O and the face's Pt", "shortest_distances_Å": {"its C to the face's Pt": 2.0, "its Ru to the face's Pt": 2.62, "its O to the face's Pt": 2.14}, "its_most_stretched_bond": "Ru–O, by 115%", "bader_charge_of_the_bound_molecule_e": 0.01, "binding_energy_eV": {"r²SCAN+rVV10": -3.09, "rev-vdW-DF2": -2.32, "optB88-vdW": -2.33, "spread": "0.77 eV (25%)"}, "vibrations": "calculated", "desorption": {"log10_prefactor_per_second_at_250_C": 21.2, "log10_rate_constant_per_second": {"r²SCAN+rVV10": [-15.5, -8.5, -3.7], "rev-vdW-DF2": [-6.3, -1.0, 2.5], "optB88-vdW": [-6.5, -1.2, 2.4], "spread": [9.2, 7.5, 6.2]}}}, "fastest_reaction_by_r²SCAN+rVV10_at_250_C": {"equation": "Ru(acac)₂(CO)₂ → C₁₂H₁₃O₆Ru* + H*, by C–H scission", "sort": "scission of one of its C–H bonds", "lengths_at_its_top_Å": {"C–H, parting": 1.4}, "bader_charge_of_the_gas's_atoms_at_its_end_e": -0.18, "barrier_eV": {"r²SCAN+rVV10": 0.81, "rev-vdW-DF2": 0.86, "optB88-vdW": 0.98, "spread": "0.17 eV (21%)"}, "reaction_energy_eV": {"r²SCAN+rVV10": -3.4, "rev-vdW-DF2": -2.48, "optB88-vdW": -2.38, "spread": "1.02 eV (30%)"}, "vibrations": "calculated", "log10_prefactor_per_second_at_250_C": 12.6}, "log10_rate_of_the_fastest_reaction_per_site_per_second": {"r²SCAN+rVV10": [4.0, 4.1, 4.0], "rev-vdW-DF2": [3.8, 4.1, 4.0], "optB88-vdW": [2.7, 4.0, 4.0], "spread": [1.3, 0.1, 0.0]}, "other_reactions": [{"equation": "Ru(acac)₂(CO)₂ → Ru(acac)₂(CO)* + CO*", "r²SCAN+rVV10": {"reaction_energy_eV": -3.51}}, {"equation": "Ru(acac)₂(CO)₂ → Ru(acac)(CO)₂* + acac*", "doubts": ["Some of these results are doubtful; see the notes after them."], "r²SCAN+rVV10": {"reaction_energy_eV": -3.08}, "notes_on_the_results": {"doubts": ["At 250 °C its product mostly falls back.", "One of its bonds parts where no saddle was located, so its saddle is that of another stage.", "Its saddle is very loose, or another motion's."]}}], "notes_on_the_results": {"doubts": ["The bound molecule has a bond far longer than in the gas (Ru–O, by 115%), so it's only loosely called whole. Its binding, and the barriers that count from it, are those of a molecule that has already opened or partly come apart."]}}, "SiO₂": {"cell": "1.45 nm², 101 atoms before the gas, 1×1 k-points and 540 eV", "doubts": ["Some of these results are doubtful; see the notes after them."], "whole_molecule": {"held_by": "2 hydrogen bonds between its O and the face's H", "shortest_distances_Å": {"its O to the face's H": 1.76}, "bader_charge_of_the_bound_molecule_e": 0.08, "binding_energy_eV": {"r²SCAN+rVV10": -1.33, "rev-vdW-DF2": -1.21, "optB88-vdW": -1.55, "HSE06-D3(BJ)": -1.38, "ωB97M-V": -1.39, "spread": "0.34 eV (26%)"}, "vibrations": "calculated", "desorption": {"log10_prefactor_per_second_at_250_C": 20.5, "log10_rate_constant_per_second": {"r²SCAN+rVV10": [5.7, 8.6, 10.5], "rev-vdW-DF2": [7.1, 9.7, 11.4], "optB88-vdW": [3.1, 6.4, 8.7], "HSE06-D3(BJ)": [5.1, 8.1, 10.0], "ωB97M-V": [5.0, 8.0, 10.0], "spread": [4.0, 3.3, 2.7]}}}, "fastest_reaction_by_r²SCAN+rVV10_at_250_C": {"equation": "O–H* + Ru(acac)₂(CO)₂ → O–Ru(acac)(CO)₂* + Hacac", "doubts": ["Its top is the highest structure on the lowest way through all that DFT's search calculated, and may be no true saddle.", "Its rate, and any one energy for its whole equation, let the by-product leave as the product takes its settled form, which has more bonds to the face. No barrier to that was searched for, so the rate is an upper limit.", "Some of these results are doubtful; see the notes after them."], "sort": "exchange of its acac with the face's O–H", "lengths_at_its_top_Å": {"O–H, parting": 1.04, "H–O, forming": 1.41, "Ru–O, forming": 2.68}, "barrier_eV": {"r²SCAN+rVV10": 1.12, "rev-vdW-DF2": 1.08, "optB88-vdW": 1.03, "HSE06-D3(BJ)": 0.98, "ωB97M-V": 1.16, "spread": "0.18 eV (16%)"}, "reaction_energy_with_the_by_product_in_the_gas_eV": {"r²SCAN+rVV10": 0.19, "rev-vdW-DF2": 0.26, "optB88-vdW": 0.15, "HSE06-D3(BJ)": 0.15, "ωB97M-V": 0.14, "spread": "0.12 eV (63%)"}, "vibrations": "calculated", "log10_prefactor_per_second_at_250_C": 12.5, "notes_on_the_results": {"doubts": ["An approximate top stands in for its transition state, so its rate is rough.", "On its path the molecule comes near its periodic image, so the values include that contact."]}}, "log10_rate_of_the_fastest_reaction_per_site_per_second": {"r²SCAN+rVV10": [-1.8, -2.2, -2.5], "rev-vdW-DF2": [-2.7, -3.0, -3.1], "optB88-vdW": [0.0, 0.7, 0.0], "HSE06-D3(BJ)": [0.3, -0.4, -1.0], "ωB97M-V": [-1.6, -2.0, -2.4], "spread": [3.0, 3.7, 3.1]}, "other_reactions": [{"equation": "Ru(acac)₂(CO)₂ → Ru(acac)₂(CO)* + CO", "r²SCAN+rVV10": {"reaction_energy_with_the_by_product_in_the_gas_eV": 0.46}}], "notes_on_the_results": {"doubts": ["D3's coefficients for Ru switch near these structures, by a step of about 0.09 eV for each such atom, so HSE06-D3(BJ)'s values are less sure."]}}}, "co_reactant_on_the_clean_surface": {"Pt(111)": {"cell": "1.07 nm², 64 atoms before the gas, 3×3 k-points and 570 eV", "doubts": ["Some of these results are doubtful; see the notes after them."], "whole_molecule": {"held_by": "no bond or hydrogen bond, going by distances", "shortest_distances_Å": {"its H to the face's Pt": 2.55}, "bader_charge_of_the_bound_molecule_e": -0.01, "binding_energy_eV": {"r²SCAN+rVV10": -0.08, "rev-vdW-DF2": -0.05, "optB88-vdW": -0.07, "spread": "0.03 eV"}, "vibrations": "calculated", "desorption": {"log10_prefactor_per_second_at_250_C": 11.1, "log10_rate_constant_per_second": {"r²SCAN+rVV10": [11.1, 11.1, 11.1], "rev-vdW-DF2": [11.4, 11.4, 11.3], "optB88-vdW": [11.2, 11.2, 11.2], "spread": [0.3, 0.3, 0.2]}}}, "fastest_reaction_by_r²SCAN+rVV10_at_250_C": {"equation": "H₂ → H* + H* (one of its paths)", "doubts": ["Some of these results are doubtful; see the notes after them."], "sort": "a reaction in which its H–H bond parts", "bader_charge_of_the_gas's_atoms_at_its_end_e": -0.01, "reaction_energy_eV": {"r²SCAN+rVV10": -1.05, "rev-vdW-DF2": -0.78, "optB88-vdW": -0.69, "spread": "0.36 eV (34%)"}, "vibrations": "calculated", "notes_on_the_results": {"doubts": ["No barrier was found on the path to its product. By r²SCAN+rVV10 at 250 °C its H could return within a second, so its rate holds only if that H is carried off."]}}, "log10_rate_of_the_fastest_reaction_per_site_per_second": {"r²SCAN+rVV10": [6.3, 6.2, 6.2], "rev-vdW-DF2": [6.3, 6.2, 6.2], "optB88-vdW": [6.3, 6.2, 6.2], "spread": [0.0, 0.0, 0.0]}, "other_reactions": [{"equation": "H₂ → H* + H* (one of its paths)", "doubts": ["Some of these results are doubtful; see the notes after them."], "r²SCAN+rVV10": {"top_eV": -0.06, "reaction_energy_eV": -1.05}, "notes_on_the_results": {"doubts": ["Its saddle is very loose, or another motion's."]}}], "notes_on_the_results": {"doubts": ["The program warned of the electronic state or energy of the bound molecule (unconfirmed nonmagnetic state)."]}}}, "co_reactant_on_what_the_precursor_leaves_at_250_C": {"SiO₂": {"the_fragment": "It's the product of O–H* + Ru(acac)₂(CO)₂ → O–Ru(acac)(CO)₂* + Hacac. The fragment is taken as given. By r²SCAN+rVV10 at 250 °C and 10 Pa it forms at 10^-2.2 s⁻¹ for each site. That first reaction has doubts of its own. An atom that is called the face's may be the fragment's.", "cell": "1.45 nm², 119 atoms before the gas, 1×1 k-points and 540 eV", "doubts": ["Some of these results are doubtful; see the notes after them."], "whole_molecule": {"held_by": "2 bonds between its H and the face's Ru", "shortest_distances_Å": {"its H to the face's Ru": 1.74}, "its_most_stretched_bond": "H–H, by 13%", "bader_charge_of_the_bound_molecule_e": 0.06, "binding_energy_eV": {"r²SCAN+rVV10": -0.4, "rev-vdW-DF2": -0.38, "optB88-vdW": -0.48, "HSE06-D3(BJ)": -0.61, "ωB97M-V": -0.5, "spread": "0.23 eV (58%)"}, "vibrations": "calculated"}, "fastest_reaction_by_r²SCAN+rVV10_at_250_C": {"equation": "Ru(acac)(CO)₂* + H₂ → RuH(CO)₂* + Hacac", "doubts": ["Its top is the highest structure on the lowest way through all that DFT's search calculated, and may be no true saddle.", "Some of these results are doubtful; see the notes after them."], "sort": "transfer of its hydrogen to the fragment's acac", "lengths_at_its_top_Å": {"H–H, parting": 1.12, "H–O, forming": 1.25, "Ru–H, forming": 1.67}, "barrier_eV": {"r²SCAN+rVV10": 0.87, "rev-vdW-DF2": 0.82, "optB88-vdW": 0.88, "HSE06-D3(BJ)": 0.85, "ωB97M-V": 0.98, "spread": "0.16 eV (18%)"}, "top_eV": {"r²SCAN+rVV10": 0.47, "rev-vdW-DF2": 0.44, "optB88-vdW": 0.4, "HSE06-D3(BJ)": 0.23, "ωB97M-V": 0.48, "spread": "0.25 eV (53%)"}, "reaction_energy_with_the_by_product_in_the_gas_eV": {"r²SCAN+rVV10": 0.74, "rev-vdW-DF2": 0.67, "optB88-vdW": 0.89, "HSE06-D3(BJ)": 0.42, "ωB97M-V": 0.73, "spread": "0.47 eV (64%)"}, "desorption_barrier_of_the_by_product_eV": {"r²SCAN+rVV10": 1.38, "rev-vdW-DF2": 1.3, "optB88-vdW": 1.55, "HSE06-D3(BJ)": 1.33, "ωB97M-V": 1.43, "spread": "0.25 eV (18%)"}, "vibrations": "calculated", "log10_prefactor_per_second_at_250_C": 12.9, "notes_on_the_results": {"doubts": ["An approximate top stands in for its transition state, so its rate is rough."]}}, "log10_rate_of_the_fastest_reaction_per_site_per_second": {"r²SCAN+rVV10": [-2.6, -1.4, -0.6], "rev-vdW-DF2": [-2.2, -1.1, -0.4], "optB88-vdW": [-2.2, -0.8, 0.0], "HSE06-D3(BJ)": [0.3, 0.9, 1.3], "ωB97M-V": [-2.6, -1.5, -0.7], "spread": [2.9, 2.4, 2.0]}, "notes_on_the_results": {"doubts": ["The face has rearranged under the bound molecule, in that 1 of its Ru–O bonds parted. The binding includes that, and no barrier to it was searched for.", "D3's coefficients for Ru switch near these structures, by a step of about 0.09 eV for each such atom, so HSE06-D3(BJ)'s values are less sure."]}}}, "comparison": {"about": "These are calculated steps on ideal slabs, and no forecast of whether or where a film grows, even where the methods agree. A rule that we built on such steps called 22 of 50 published cases of selective deposition rightly (44%), where always saying “no selectivity” gets 25. What follows comes from the same states as the rates above. The precursor's uptake is how often an empty site gains it for at least a second. Where the bound molecule stays that long, every collision is assumed to count, less any that a calculated saddle before that state turns back. Otherwise it's the collisions times the chance of its likeliest reaction that leaves its central atom there. It has a range where a product can fall back or carry that atom off, or where the whole molecule, if it ignored its neighbours, would fill most sites but leaves within a second, as the further step that uses that state up takes a second or no time. Where r²SCAN+rVV10 has a by-product leave within that second, its calculated exit is the further step, and gives no range.", "log10_of_the_precursor's_uptake_on_Pt(111)_over_that_on_SiO₂": {"r²SCAN+rVV10": [5.9, 6.3, 6.6], "rev-vdW-DF2": [6.8, 7.0, 7.2], "optB88-vdW": ["0.0 to 3.0", 3.4, 4.1], "spread": [6.8, 3.6, 3.1]}, "at_250_C": "By r²SCAN+rVV10, on Pt(111) the precursor binds by 3.1 eV and stays, and is assumed to be taken up at every collision, which is an upper limit, as any barrier on its way in is left out. On Pt(111) its bound state already has a bond far longer than in the gas, and so is partly reacted. On SiO₂ the precursor is taken up by reacting (O–H* + Ru(acac)₂(CO)₂ → O–Ru(acac)(CO)₂* + Hacac), at very roughly 10^-2 s⁻¹. On SiO₂ the top is approximate, so the rate is rough. On SiO₂ part of that reaction's way has no calculated top, so the rate may be too high. Its calculated uptake is at least tenfold faster on Pt(111) by all 3 methods. It's over 1 s⁻¹ on both by optB88-vdW."}, "run_times": {"about": "Measured hours of all the calculations that this pair draws on, most of which other records share. A card is a GPU.", "programs": ["dft", "dft", "PET-MAD-S 1.6.0", "dft-python", "simple-dftd3 1.7"], "r²SCAN+rVV10": {"core_hours": 3829.66, "card_hours": 0.21}, "rev-vdW-DF2": {"core_hours": 461.7}, "optB88-vdW": {"core_hours": 376.1}, "HSE06-D3(BJ)": {"core_hours": 41.48}, "ωB97M-V": {"core_hours": 306.6, "card_hours": 0.01}, "searches, and other runs": {"core_hours": 846.05, "card_hours": 0.15}}}